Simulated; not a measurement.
{"formula": "CuCoS2", "space_group": "P2_1/m", "property": "spin–orbit splittings at the band edges", "method": {"name": "r²SCAN with spin–orbit coupling", "program": "dft", "known_error": "In our tests on 11 semiconductors with no atom heavier than tellurium, r²SCAN's split-off energies were typically 5% under the measured ones (in Carrier and Wei, arXiv:cond-mat/0403409), while its gaps are usually too narrow, and its spin splittings have had only one test against measurement (Sakano et al., arXiv:1205.3005)."}, "notes": ["The bands, and so the gap, were made self-consistent with spin–orbit coupling, with no atom moved.", "The crystal has an inversion, which with time reversal keeps every level twofold, so no band's spins are split.", "Coordinates of k are in the reciprocal axes of the conventional cell.", "The remaining notes are on the crystal's structure and ground state.", "r²SCAN puts Cu's and Ag's filled d levels too high, so such a compound's gap is typically 0.6 to 1.1 eV too narrow, and can close."], "structure": {"cell": {"a": 5.817, "b": 3.355, "c": 6.847, "beta": 106.46}, "sites": [["Cu", "2e", 0.1996, 0.25, 0.0021], ["Co", "2e", 0.7503, 0.25, 0.4941], ["S", "2e", 0.1367, 0.25, 0.6774], ["S", "2e", 0.3528, 0.25, 0.3268]], "relaxed_in": "r²SCAN", "starting_structure": "a calculated one from the Alexandria database"}, "values": {"r²SCAN_gap_without_the_coupling_eV": 0.54, "r²SCAN_gap_with_the_coupling_eV": 0.52, "valence_top_at": "zone-boundary point k = (0, 0, 0.5)", "conduction_bottom_at": "near k = (0.29, 0.31, −0.4)", "valence_spin_splitting_meV": 0, "valence_spin_splitting_coefficient_α_eV_Å": 0, "conduction_spin_splitting_meV": 0, "conduction_spin_splitting_coefficient_α_eV_Å": 0}, "ground_state": {"method": "r²SCAN", "program": "dft", "energy_above_hull_meV_per_atom": 58, "magnetic_order": "none"}, "notes_on_the_results": {"notes": ["Without the coupling, neither edge is a threefold level that lies clear of the other bands, so no split-off energy is given."]}, "run_times": {"this_property": ["r²SCAN+SOC single point with band energies (8 atoms, 120 k-points, with a search for the band edges over many further k-points): 13 s on 16 vCPUs (AMD EPYC)."]}}